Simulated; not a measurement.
{"material": "amorphous P₀.₅Sc₀.₅O₁.₂₂N₀.₅₂ on 4H-SiC", "family": "amorphous insulators on GaN and silicon carbide", "design": {"channel": "4H-SiC", "host": "P", "guest": "Sc", "share": 0.5, "nitrogen": 0.3}, "what": "one periodic stack of amorphous P₀.₅Sc₀.₅O₁.₂₂N₀.₅₂ and 4H-SiC(0001), with two interfaces", "formula": "Sc20C120H24N24O56P20Si120", "method": "Quenched from the melt with the learned potential PET-MAD, and partly relaxed in r²SCAN with the channel's inner planes held. The barriers use this stack's line-up, HSE06 edges for the channel, and dielectric-dependent PBE0 edges for the vibrating glass. The channel is two mirrored halves, whose backs are capped with hydrogen and face each other across a gap.", "check_against_measurements": {"summary": "Barriers for holes were compared with 18 photoemission values from three groups, mostly of simple oxides on GaN. A change of insulator within one group's values was 0.63 eV off, against 1.03 eV for predicting no change, but among the metal oxides alone it was hardly better than predicting no change. Barriers for electrons failed the same check (1.6 eV off, no better than no change), and oxynitrides, the interface's own dipole and the other properties are unchecked.", "properties": {"barrier for holes": {"bar": "missed, with an error in a change of 0.63 eV, where 0.5 was allowed and predicting no change gives 1.03", "least_change_taken_as_resolved": "0.65 eV"}}, "failed": {"barrier for electrons": "an error in a change of 1.63 eV, against a bar of 0.50 and 1.60 for predicting no change"}}, "caveats": ["The hybrid's gaps of these glasses can miss those of real films by about 2 eV either way. Silica's is 9.9 eV against a measured 8.9 (Afanas'ev and Stesmans, 2000), and MgO's barriers on GaN are 2.3 eV for holes and 0.1 for electrons, against a measured 1.2 and 2.8 (Supardan and colleagues, 2019)."], "caution": "Some of these results are doubtful; see the notes after them.", "quench_ps": 13.8, "barriers_ev": {"electrons": 2.364, "holes": 0.461}, "r2scan_gap_at_one_k_point_ev": 0.017, "largest_force_left_ev_angstrom": 0.049, "structure_from_learned_potential": {"lattice_angstrom": [[9.228, 5.328, 0.0], [-9.228, 5.328, 0.0], [0.0, 0.0, 46.167]], "sites_fractional": [["Si", 0.0034, 0.5045, 0.5954], ["Si", 0.1596, 0.8316, 0.5941], ["Si", 0.0007, 0.0028, 0.5906], ["Si", 0.1737, 0.3436, 0.5934], ["Si", 0.34, 0.6699, 0.5951], ["Si", 0.3335, 0.1671, 0.5944], ["Si", 0.501, 0.5021, 0.5934], ["Si", 0.672, 0.8403, 0.5947], ["Si", 0.4993, 0.9999, 0.5941], ["Si", 0.6674, 0.3381, 0.5953], ["Si", 0.8417, 0.6796, 0.5927], ["Si", 0.8364, 0.1733, 0.5931], ["C", 0.1701, 0.6692, 0.5812], ["C", 0.3313, 0.9993, 0.5808], ["C", 0.1692, 0.1725, 0.5806], ["C", 0.3376, 0.5052, 0.5786], ["C", 0.5036, 0.8364, 0.5801], ["C", 0.5002, 0.334, 0.5801], ["C", 0.6698, 0.671, 0.5805], ["C", 0.8357, 0.0058, 0.5789], ["C", 0.666, 0.1702, 0.5803], ["C", 0.8374, 0.506, 0.5813], ["C", 0.0042, 0.8399, 0.5765], ["C", 0.0045, 0.3401, 0.5803], ["Si", 0.1672, 0.6668, 0.5399], ["Si", 0.3326, 0.9996, 0.5396], ["Si", 0.1675, 0.168, 0.5392], ["Si", 0.334, 0.5012, 0.5388], ["Si", 0.5005, 0.8335, 0.5395], ["Si", 0.4998, 0.3329, 0.5395], ["Si", 0.6673, 0.6676, 0.5395], ["Si", 0.833, 0.0006, 0.5388], ["Si", 0.666, 0.1671, 0.5396], ["Si", 0.8342, 0.5011, 0.5398], ["Si", 0.0003, 0.8335, 0.5375], ["Si", 0.0011, 0.3351, 0.5394], ["C", 0.1667, 0.5, 0.5255], ["C", 0.3333, 0.8333, 0.5255], ["C", 0.1667, 1.0, 0.5255], ["C", 0.3333, 0.3333, 0.5255], ["C", 0.5, 0.6667, 0.5255], ["C", 0.5, 0.1667, 0.5255], ["C", 0.6667, 0.5, 0.5255], ["C", 0.8333, 0.8333, 0.5255], ["C", 0.6667, 1.0, 0.5255], ["C", 0.8333, 0.3333, 0.5255], ["C", 0.0, 0.6667, 0.5255], ["C", 0.0, 0.1667, 0.5255], ["Si", 0.1667, 0.5, 0.4845], ["Si", 0.3333, 0.8333, 0.4845], ["Si", 0.1667, 1.0, 0.4845], ["Si", 0.3333, 0.3333, 0.4845], ["Si", 0.5, 0.6667, 0.4845], ["Si", 0.5, 0.1667, 0.4845], ["Si", 0.6667, 0.5, 0.4845], ["Si", 0.8333, 0.8333, 0.4845], ["Si", 0.6667, 1.0, 0.4845], ["Si", 0.8333, 0.3333, 0.4845], ["Si", 0.0, 0.6667, 0.4845], ["Si", 0.0, 0.1667, 0.4845], ["C", 0.1667, 0.6667, 0.4709], ["C", 0.3333, 0.0, 0.4709], ["C", 0.1667, 0.1667, 0.4709], ["C", 0.3333, 0.5, 0.4709], ["C", 0.5, 0.8333, 0.4709], ["C", 0.5, 0.3333, 0.4709], ["C", 0.6667, 0.6667, 0.4709], ["C", 0.8333, 0.0, 0.4709], ["C", 0.6667, 0.1667, 0.4709], ["C", 0.8333, 0.5, 0.4709], ["C", 0.0, 0.8333, 0.4709], ["C", 0.0, 0.3333, 0.4709], ["Si", 0.1667, 0.6667, 0.43], ["Si", 0.3333, 0.0, 0.43], ["Si", 0.1667, 0.1667, 0.43], ["Si", 0.3333, 0.5, 0.43], ["Si", 0.5, 0.8333, 0.43], ["Si", 0.5, 0.3333, 0.43], ["Si", 0.6667, 0.6667, 0.43], ["Si", 0.8333, 0.0, 0.43], ["Si", 0.6667, 0.1667, 0.43], ["Si", 0.8333, 0.5, 0.43], ["Si", 0.0, 0.8333, 0.43], ["Si", 0.0, 0.3333, 0.43], ["C", 1.0, 0.5, 0.4165], ["C", 0.1667, 0.8333, 0.4165], ["C", 0.0, 0.0, 0.4165], ["C", 0.1667, 0.3333, 0.4165], ["C", 0.3333, 0.6667, 0.4165], ["C", 0.3333, 0.1667, 0.4165], ["C", 0.5, 0.5, 0.4165], ["C", 0.6667, 0.8333, 0.4165], ["C", 0.5, 1.0, 0.4165], ["C", 0.6667, 0.3333, 0.4165], ["C", 0.8333, 0.6667, 0.4165], ["C", 0.8333, 0.1667, 0.4165], ["Si", 1.0, 0.5, 0.3754], ["Si", 0.1667, 0.8333, 0.3754], ["Si", 0.0, 0.0, 0.3754], ["Si", 0.1667, 0.3333, 0.3754], ["Si", 0.3333, 0.6667, 0.3754], ["Si", 0.3333, 0.1667, 0.3754], ["Si", 0.5, 0.5, 0.3754], ["Si", 0.6667, 0.8333, 0.3754], ["Si", 0.5, 1.0, 0.3754], ["Si", 0.6667, 0.3333, 0.3754], ["Si", 0.8333, 0.6667, 0.3754], ["Si", 0.8333, 0.1667, 0.3754], ["C", 0.1667, 0.6667, 0.3618], ["C", 0.3333, 0.0, 0.3618], ["C", 0.1667, 0.1667, 0.3618], ["C", 0.3333, 0.5, 0.3618], ["C", 0.5, 0.8333, 0.3618], ["C", 0.5, 0.3333, 0.3618], ["C", 0.6667, 0.6667, 0.3618], ["C", 0.8333, 0.0, 0.3618], ["C", 0.6667, 0.1667, 0.3618], ["C", 0.8333, 0.5, 0.3618], ["C", 0.0, 0.8333, 0.3618], ["C", 0.0, 0.3333, 0.3618], ["H", 0.1667, 0.6667, 0.3386], ["H", 0.3333, 0.0, 0.3386], ["H", 0.1667, 0.1667, 0.3386], ["H", 0.3333, 0.5, 0.3386], ["H", 0.5, 0.8333, 0.3386], ["H", 0.5, 0.3333, 0.3386], ["H", 0.6667, 0.6667, 0.3386], ["H", 0.8333, 0.0, 0.3386], ["H", 0.6667, 0.1667, 0.3386], ["H", 0.8333, 0.5, 0.3386], ["H", 0.0, 0.8333, 0.3386], ["H", 0.0, 0.3333, 0.3386], ["Si", 0.9966, 0.4979, 0.0022], ["Si", 0.1636, 0.8345, 0.0019], ["Si", 0.9936, 0.995, 0.0004], ["Si", 0.162, 0.3365, 1.0], ["Si", 0.3361, 0.6695, 0.9976], ["Si", 0.3305, 0.1657, 0.0015], ["Si", 0.5004, 0.4997, 0.9979], ["Si", 0.6626, 0.838, 0.9973], ["Si", 0.4891, 0.9978, 0.001], ["Si", 0.6634, 0.3297, 0.0003], ["Si", 0.8363, 0.6686, 0.0031], ["Si", 0.8331, 0.1671, 0.0015], ["C", 0.166, 0.6663, 0.0123], ["C", 0.3282, 0.9996, 0.0155], ["C", 0.1622, 0.1675, 0.0121], ["C", 0.3325, 0.5003, 0.0118], ["C", 0.4976, 0.8349, 0.0133], ["C", 0.4977, 0.3328, 0.0135], ["C", 0.6667, 0.6703, 0.012], ["C", 0.83, 0.9996, 0.0131], ["C", 0.6628, 0.1625, 0.0128], ["C", 0.8306, 0.4987, 0.0143], ["C", 0.9994, 0.834, 0.0156], ["C", 0.9975, 0.3331, 0.0153], ["Si", 0.1672, 0.6668, 0.0543], ["Si", 0.3326, 0.9998, 0.0557], ["Si", 0.1659, 0.1672, 0.0543], ["Si", 0.3334, 0.5002, 0.0538], ["Si", 0.4998, 0.8335, 0.0543], ["Si", 0.4996, 0.3336, 0.0545], ["Si", 0.6662, 0.6676, 0.054], ["Si", 0.8322, 0.9994, 0.0545], ["Si", 0.6657, 0.1655, 0.0546], ["Si", 0.8327, 0.4997, 0.0552], ["Si", 0.0001, 0.8337, 0.0558], ["Si", 0.9999, 0.3332, 0.0556], ["C", 0.1667, 0.5, 0.0681], ["C", 0.3333, 0.8333, 0.0681], ["C", 0.1667, 1.0, 0.0681], ["C", 0.3333, 0.3333, 0.0681], ["C", 0.5, 0.6667, 0.0681], ["C", 0.5, 0.1667, 0.0681], ["C", 0.6667, 0.5, 0.0681], ["C", 0.8333, 0.8333, 0.0681], ["C", 0.6667, 1.0, 0.0681], ["C", 0.8333, 0.3333, 0.0681], ["C", 0.0, 0.6667, 0.0681], ["C", 0.0, 0.1667, 0.0681], ["Si", 0.1667, 0.5, 0.1091], ["Si", 0.3333, 0.8333, 0.1091], ["Si", 0.1667, 1.0, 0.1091], ["Si", 0.3333, 0.3333, 0.1091], ["Si", 0.5, 0.6667, 0.1091], ["Si", 0.5, 0.1667, 0.1091], ["Si", 0.6667, 0.5, 0.1091], ["Si", 0.8333, 0.8333, 0.1091], ["Si", 0.6667, 1.0, 0.1091], ["Si", 0.8333, 0.3333, 0.1091], ["Si", 0.0, 0.6667, 0.1091], ["Si", 0.0, 0.1667, 0.1091], ["C", 0.1667, 0.6667, 0.1227], ["C", 0.3333, 0.0, 0.1227], ["C", 0.1667, 0.1667, 0.1227], ["C", 0.3333, 0.5, 0.1227], ["C", 0.5, 0.8333, 0.1227], ["C", 0.5, 0.3333, 0.1227], ["C", 0.6667, 0.6667, 0.1227], ["C", 0.8333, 0.0, 0.1227], ["C", 0.6667, 0.1667, 0.1227], ["C", 0.8333, 0.5, 0.1227], ["C", 0.0, 0.8333, 0.1227], ["C", 0.0, 0.3333, 0.1227], ["Si", 0.1667, 0.6667, 0.1636], ["Si", 0.3333, 0.0, 0.1636], ["Si", 0.1667, 0.1667, 0.1636], ["Si", 0.3333, 0.5, 0.1636], ["Si", 0.5, 0.8333, 0.1636], ["Si", 0.5, 0.3333, 0.1636], ["Si", 0.6667, 0.6667, 0.1636], ["Si", 0.8333, 0.0, 0.1636], ["Si", 0.6667, 0.1667, 0.1636], ["Si", 0.8333, 0.5, 0.1636], ["Si", 0.0, 0.8333, 0.1636], ["Si", 0.0, 0.3333, 0.1636], ["C", 1.0, 0.5, 0.1771], ["C", 0.1667, 0.8333, 0.1771], ["C", 0.0, 0.0, 0.1771], ["C", 0.1667, 0.3333, 0.1771], ["C", 0.3333, 0.6667, 0.1771], ["C", 0.3333, 0.1667, 0.1771], ["C", 0.5, 0.5, 0.1771], ["C", 0.6667, 0.8333, 0.1771], ["C", 0.5, 1.0, 0.1771], ["C", 0.6667, 0.3333, 0.1771], ["C", 0.8333, 0.6667, 0.1771], ["C", 0.8333, 0.1667, 0.1771], ["Si", 1.0, 0.5, 0.2182], ["Si", 0.1667, 0.8333, 0.2182], ["Si", 0.0, 0.0, 0.2182], ["Si", 0.1667, 0.3333, 0.2182], ["Si", 0.3333, 0.6667, 0.2182], ["Si", 0.3333, 0.1667, 0.2182], ["Si", 0.5, 0.5, 0.2182], ["Si", 0.6667, 0.8333, 0.2182], ["Si", 0.5, 1.0, 0.2182], ["Si", 0.6667, 0.3333, 0.2182], ["Si", 0.8333, 0.6667, 0.2182], ["Si", 0.8333, 0.1667, 0.2182], ["C", 0.1667, 0.6667, 0.2318], ["C", 0.3333, 0.0, 0.2318], ["C", 0.1667, 0.1667, 0.2318], ["C", 0.3333, 0.5, 0.2318], ["C", 0.5, 0.8333, 0.2318], ["C", 0.5, 0.3333, 0.2318], ["C", 0.6667, 0.6667, 0.2318], ["C", 0.8333, 0.0, 0.2318], ["C", 0.6667, 0.1667, 0.2318], ["C", 0.8333, 0.5, 0.2318], ["C", 0.0, 0.8333, 0.2318], ["C", 0.0, 0.3333, 0.2318], ["H", 0.1667, 0.6667, 0.255], ["H", 0.3333, 0.0, 0.255], ["H", 0.1667, 0.1667, 0.255], ["H", 0.3333, 0.5, 0.255], ["H", 0.5, 0.8333, 0.255], ["H", 0.5, 0.3333, 0.255], ["H", 0.6667, 0.6667, 0.255], ["H", 0.8333, 0.0, 0.255], ["H", 0.6667, 0.1667, 0.255], ["H", 0.8333, 0.5, 0.255], ["H", 0.0, 0.8333, 0.255], ["H", 0.0, 0.3333, 0.255], ["Sc", 0.1331, 0.3113, 0.6888], ["P", 0.1102, 0.6862, 0.7674], ["P", 0.054, 0.4519, 0.8044], ["O", 0.2213, 0.745, 0.8517], ["O", 0.3261, 0.142, 0.9657], ["P", 0.3037, 0.1375, 0.6638], ["Sc", 0.26, 0.2946, 0.8316], ["O", 0.9626, 0.8091, 0.9199], ["P", 0.961, 0.8073, 0.6338], ["N", 0.1513, 0.5769, 0.7802], ["O", 0.5576, 0.3295, 0.7473], ["O", 0.0603, 0.1035, 0.8539], ["O", 0.1891, 0.4946, 0.7201], ["O", 0.3572, 0.7541, 0.71], ["Sc", 0.8568, 0.7432, 0.7803], ["O", 0.8732, 0.6773, 0.9662], ["O", 0.2741, 0.9879, 0.6727], ["N", 0.6935, 0.8659, 0.6305], ["O", 0.6273, 0.8056, 0.727], ["O", 0.2061, 0.0636, 0.7435], ["O", 0.4449, 0.9909, 0.9651], ["Sc", 0.4716, 0.6077, 0.7083], ["O", 0.0261, 0.0941, 0.7736], ["O", 0.3042, 0.0284, 0.861], ["O", 0.8397, 0.1862, 0.6274], ["O", 0.7122, 0.3617, 0.8495], ["O", 0.3244, 0.1523, 0.6294], ["O", 0.1316, 0.3446, 0.9637], ["O", 0.4943, 0.852, 0.916], ["O", 0.9766, 0.3591, 0.6754], ["O", 0.5969, 0.186, 0.8904], ["P", 0.7421, 0.8337, 0.6611], ["Sc", 0.8733, 0.6761, 0.7056], ["N", 0.1105, 0.8065, 0.6302], ["Sc", 0.5577, 0.9606, 0.7246], ["N", 0.1394, 0.6393, 0.6786], ["Sc", 0.5578, 0.3655, 0.8733], ["P", 0.5154, 0.0339, 0.7926], ["O", 0.8141, 0.9896, 0.8322], ["P", 0.9017, 0.0587, 0.8617], ["O", 0.2738, 0.147, 0.8061], ["Sc", 0.6801, 0.4893, 0.9444], ["N", 0.1579, 0.8573, 0.9636], ["O", 0.993, 0.9686, 0.6255], ["P", 0.6138, 0.4849, 0.7368], ["N", 0.6308, 0.9888, 0.8009], ["P", 0.3497, 0.5123, 0.643], ["N", 0.5865, 0.7339, 0.8232], ["N", 0.7699, 0.0611, 0.742], ["N", 0.9031, 0.3293, 0.7908], ["P", 0.3151, 0.0041, 0.9497], ["O", 0.5172, 0.4999, 0.9632], ["O", 0.4919, 0.9852, 0.6292], ["P", 0.4957, 0.7979, 0.9458], ["P", 0.6105, 0.5992, 0.8274], ["P", 0.7723, 0.9127, 0.7424], ["N", 0.1007, 0.6867, 0.7324], ["P", 0.6289, 0.893, 0.829], ["O", 0.9989, 0.5038, 0.6312], ["Sc", 0.2127, 0.1077, 0.8902], ["O", 0.6721, 0.329, 0.9657], ["O", 0.5353, 0.9927, 0.6842], ["N", 0.7173, 0.4791, 0.904], ["O", 0.8643, 0.5192, 0.6752], ["N", 0.7273, 0.5865, 0.8078], ["P", 0.9964, 0.832, 0.9519], ["Sc", 0.807, 0.3304, 0.8844], ["Sc", 0.202, 0.9339, 0.8257], ["O", 0.987, 0.4709, 0.9661], ["O", 0.474, 0.0216, 0.7592], ["Sc", 0.6888, 0.0525, 0.6534], ["O", 0.3418, 0.2981, 0.8731], ["Sc", 0.4452, 0.9847, 0.8835], ["O", 0.7584, 0.8589, 0.7743], ["O", 0.0825, 0.1911, 0.7237], ["N", 0.4847, 0.4969, 0.6299], ["Sc", 0.3817, 0.1704, 0.7691], ["O", 0.1798, 0.1616, 0.6711], ["N", 0.9203, 0.9062, 0.7315], ["O", 0.8782, 0.1825, 0.8703], ["O", 0.0767, 0.1293, 0.9162], ["O", 0.6042, 0.7147, 0.6749], ["N", 0.969, 0.9552, 0.9642], ["O", 0.8642, 0.1895, 0.9649], ["O", 0.5027, 0.5276, 0.7469], ["Sc", 0.7648, 0.4026, 0.8097], ["N", 0.0703, 0.7862, 0.7845], ["Sc", 0.8455, 0.6706, 0.8831], ["O", 0.5665, 0.1964, 0.7979], ["P", 0.9936, 0.5023, 0.6652], ["O", 0.999, 0.7597, 0.8481], ["N", 0.6524, 0.8588, 0.96], ["Sc", 0.3398, 0.847, 0.6624], ["O", 0.1479, 0.3919, 0.8174], ["O", 0.3696, 0.9375, 0.8068], ["N", 0.3133, 0.012, 0.9169], ["O", 0.6533, 0.5961, 0.8606], ["O", 0.8005, 0.9778, 0.6774], ["P", 0.0625, 0.0656, 0.7427], ["P", 0.0593, 0.6492, 0.8519], ["O", 0.8402, 0.9347, 0.8843], ["Sc", 0.6022, 0.4398, 0.6612], ["N", 0.6453, 0.5279, 0.7034], ["P", 0.9906, 0.3398, 0.9517], ["N", 0.353, 0.6873, 0.9611], ["O", 0.7772, 0.5873, 0.7483], ["O", 0.6658, 0.3527, 0.6297], ["N", 0.8631, 0.7749, 0.6631], ["N", 0.345, 0.6558, 0.6319], ["O", 0.9804, 0.5749, 0.8809], ["N", 0.9922, 0.5222, 0.8282], ["N", 0.3351, 0.477, 0.6762], ["O", 0.4636, 0.4549, 0.8249], ["P", 0.1914, 0.6332, 0.7116], ["O", 0.4488, 0.2526, 0.6762], ["Sc", 0.8537, 0.122, 0.7836], ["Sc", 0.8894, 0.02, 0.9267], ["O", 0.9624, 0.3327, 0.9204], ["O", 0.565, 0.9271, 0.855], ["O", 0.1992, 0.3716, 0.6286]]}, "structure_after_r2scan": {"lattice_angstrom": [[9.228, 5.328, 0.0], [-9.228, 5.328, 0.0], [0.0, 0.0, 46.167]], "sites_fractional": [["Si", 0.0035, 0.5019, 0.5951], ["Si", 0.1618, 0.8308, 0.5934], ["Si", 0.0004, 0.0006, 0.5907], ["Si", 0.172, 0.3401, 0.5931], ["Si", 0.3396, 0.6667, 0.5944], ["Si", 0.3337, 0.1652, 0.594], ["Si", 0.4987, 0.4981, 0.5931], ["Si", 0.6714, 0.8365, 0.5946], ["Si", 0.4995, 0.9987, 0.5938], ["Si", 0.6677, 0.3374, 0.5951], ["Si", 0.8419, 0.6754, 0.5919], ["Si", 0.8336, 0.1692, 0.5937], ["C", 0.1698, 0.6669, 0.581], ["C", 0.332, 0.9982, 0.5806], ["C", 0.1688, 0.1701, 0.5808], ["C", 0.336, 0.5021, 0.5784], ["C", 0.5038, 0.8347, 0.5802], ["C", 0.4998, 0.3319, 0.5801], ["C", 0.6689, 0.6677, 0.5808], ["C", 0.835, 0.0032, 0.5793], ["C", 0.6657, 0.169, 0.5806], ["C", 0.8382, 0.5034, 0.5811], ["C", 0.0045, 0.8381, 0.5765], ["C", 0.0024, 0.3362, 0.5808], ["Si", 0.1675, 0.6665, 0.5396], ["Si", 0.3329, 0.9993, 0.5394], ["Si", 0.1673, 0.1677, 0.5392], ["Si", 0.3338, 0.5006, 0.5386], ["Si", 0.5007, 0.8332, 0.5394], ["Si", 0.4997, 0.3326, 0.5394], ["Si", 0.6671, 0.6668, 0.5393], ["Si", 0.833, 0.0004, 0.5389], ["Si", 0.666, 0.167, 0.5397], ["Si", 0.8344, 0.5005, 0.5396], ["Si", 0.0005, 0.8334, 0.5374], ["Si", 0.0004, 0.3342, 0.5395], ["C", 0.1667, 0.5, 0.5255], ["C", 0.3333, 0.8333, 0.5255], ["C", 0.1667, 1.0, 0.5255], ["C", 0.3333, 0.3333, 0.5255], ["C", 0.5, 0.6667, 0.5255], ["C", 0.5, 0.1667, 0.5255], ["C", 0.6667, 0.5, 0.5255], ["C", 0.8333, 0.8333, 0.5255], ["C", 0.6667, 1.0, 0.5255], ["C", 0.8333, 0.3333, 0.5255], ["C", 0.0, 0.6667, 0.5255], ["C", 0.0, 0.1667, 0.5255], ["Si", 0.1667, 0.5, 0.4845], ["Si", 0.3333, 0.8333, 0.4845], ["Si", 0.1667, 1.0, 0.4845], ["Si", 0.3333, 0.3333, 0.4845], ["Si", 0.5, 0.6667, 0.4845], ["Si", 0.5, 0.1667, 0.4845], ["Si", 0.6667, 0.5, 0.4845], ["Si", 0.8333, 0.8333, 0.4845], ["Si", 0.6667, 1.0, 0.4845], ["Si", 0.8333, 0.3333, 0.4845], ["Si", 0.0, 0.6667, 0.4845], ["Si", 0.0, 0.1667, 0.4845], ["C", 0.1667, 0.6667, 0.4709], ["C", 0.3333, 0.0, 0.4709], ["C", 0.1667, 0.1667, 0.4709], ["C", 0.3333, 0.5, 0.4709], ["C", 0.5, 0.8333, 0.4709], ["C", 0.5, 0.3333, 0.4709], ["C", 0.6667, 0.6667, 0.4709], ["C", 0.8333, 0.0, 0.4709], ["C", 0.6667, 0.1667, 0.4709], ["C", 0.8333, 0.5, 0.4709], ["C", 0.0, 0.8333, 0.4709], ["C", 0.0, 0.3333, 0.4709], ["Si", 0.1667, 0.6667, 0.43], ["Si", 0.3333, 0.0, 0.43], ["Si", 0.1667, 0.1667, 0.43], ["Si", 0.3333, 0.5, 0.43], ["Si", 0.5, 0.8333, 0.43], ["Si", 0.5, 0.3333, 0.43], ["Si", 0.6667, 0.6667, 0.43], ["Si", 0.8333, 0.0, 0.43], ["Si", 0.6667, 0.1667, 0.43], ["Si", 0.8333, 0.5, 0.43], ["Si", 0.0, 0.8333, 0.43], ["Si", 0.0, 0.3333, 0.43], ["C", 1.0, 0.5, 0.4165], ["C", 0.1667, 0.8333, 0.4165], ["C", 0.0, 0.0, 0.4165], ["C", 0.1667, 0.3333, 0.4165], ["C", 0.3333, 0.6667, 0.4165], ["C", 0.3333, 0.1667, 0.4165], ["C", 0.5, 0.5, 0.4165], ["C", 0.6667, 0.8333, 0.4165], ["C", 0.5, 1.0, 0.4165], ["C", 0.6667, 0.3333, 0.4165], ["C", 0.8333, 0.6667, 0.4165], ["C", 0.8333, 0.1667, 0.4165], ["Si", 1.0, 0.5, 0.3754], ["Si", 0.1667, 0.8333, 0.3754], ["Si", 0.0, 0.0, 0.3754], ["Si", 0.1667, 0.3333, 0.3754], ["Si", 0.3333, 0.6667, 0.3754], ["Si", 0.3333, 0.1667, 0.3754], ["Si", 0.5, 0.5, 0.3754], ["Si", 0.6667, 0.8333, 0.3754], ["Si", 0.5, 1.0, 0.3754], ["Si", 0.6667, 0.3333, 0.3754], ["Si", 0.8333, 0.6667, 0.3754], ["Si", 0.8333, 0.1667, 0.3754], ["C", 0.1667, 0.6667, 0.3618], ["C", 0.3333, 0.0, 0.3618], ["C", 0.1667, 0.1667, 0.3618], ["C", 0.3333, 0.5, 0.3618], ["C", 0.5, 0.8333, 0.3618], ["C", 0.5, 0.3333, 0.3618], ["C", 0.6667, 0.6667, 0.3618], ["C", 0.8333, 0.0, 0.3618], ["C", 0.6667, 0.1667, 0.3618], ["C", 0.8333, 0.5, 0.3618], ["C", 0.0, 0.8333, 0.3618], ["C", 0.0, 0.3333, 0.3618], ["H", 0.1667, 0.6667, 0.3386], ["H", 0.3333, 0.0, 0.3386], ["H", 0.1667, 0.1667, 0.3386], ["H", 0.3333, 0.5, 0.3386], ["H", 0.5, 0.8333, 0.3386], ["H", 0.5, 0.3333, 0.3386], ["H", 0.6667, 0.6667, 0.3386], ["H", 0.8333, 0.0, 0.3386], ["H", 0.6667, 0.1667, 0.3386], ["H", 0.8333, 0.5, 0.3386], ["H", 0.0, 0.8333, 0.3386], ["H", 0.0, 0.3333, 0.3386], ["Si", 0.9968, 0.496, 0.0018], ["Si", 0.1639, 0.8331, 0.002], ["Si", 0.9921, 0.992, 0.9991], ["Si", 0.1624, 0.3335, 0.0001], ["Si", 0.3358, 0.667, 0.9979], ["Si", 0.3312, 0.1636, 0.0009], ["Si", 0.5012, 0.498, 0.9979], ["Si", 0.6622, 0.8353, 0.9976], ["Si", 0.49, 0.9959, 0.0011], ["Si", 0.6637, 0.3287, 0.0001], ["Si", 0.8363, 0.667, 0.0028], ["Si", 0.8324, 0.1651, 0.0018], ["C", 0.1657, 0.6645, 0.0124], ["C", 0.3289, 0.9985, 0.0156], ["C", 0.1622, 0.1646, 0.0117], ["C", 0.3325, 0.498, 0.0119], ["C", 0.4973, 0.833, 0.0137], ["C", 0.4974, 0.3307, 0.0135], ["C", 0.6669, 0.6683, 0.0122], ["C", 0.8302, 0.998, 0.013], ["C", 0.6628, 0.1616, 0.013], ["C", 0.8312, 0.4972, 0.0143], ["C", 0.9991, 0.8326, 0.0156], ["C", 0.9979, 0.3317, 0.0153], ["Si", 0.167, 0.6663, 0.0542], ["Si", 0.3326, 0.9996, 0.0555], ["Si", 0.1657, 0.1664, 0.0539], ["Si", 0.3334, 0.4996, 0.0537], ["Si", 0.4997, 0.8332, 0.0543], ["Si", 0.4994, 0.333, 0.0543], ["Si", 0.6664, 0.6673, 0.0539], ["Si", 0.8323, 0.999, 0.0542], ["Si", 0.6656, 0.1651, 0.0545], ["Si", 0.8328, 0.4993, 0.055], ["Si", 0.9999, 0.8336, 0.0555], ["Si", 0.9999, 0.3331, 0.0554], ["C", 0.1667, 0.5, 0.0681], ["C", 0.3333, 0.8333, 0.0681], ["C", 0.1667, 1.0, 0.0681], ["C", 0.3333, 0.3333, 0.0681], ["C", 0.5, 0.6667, 0.0681], ["C", 0.5, 0.1667, 0.0681], ["C", 0.6667, 0.5, 0.0681], ["C", 0.8333, 0.8333, 0.0681], ["C", 0.6667, 1.0, 0.0681], ["C", 0.8333, 0.3333, 0.0681], ["C", 0.0, 0.6667, 0.0681], ["C", 0.0, 0.1667, 0.0681], ["Si", 0.1667, 0.5, 0.1091], ["Si", 0.3333, 0.8333, 0.1091], ["Si", 0.1667, 1.0, 0.1091], ["Si", 0.3333, 0.3333, 0.1091], ["Si", 0.5, 0.6667, 0.1091], ["Si", 0.5, 0.1667, 0.1091], ["Si", 0.6667, 0.5, 0.1091], ["Si", 0.8333, 0.8333, 0.1091], ["Si", 0.6667, 1.0, 0.1091], ["Si", 0.8333, 0.3333, 0.1091], ["Si", 0.0, 0.6667, 0.1091], ["Si", 0.0, 0.1667, 0.1091], ["C", 0.1667, 0.6667, 0.1227], ["C", 0.3333, 0.0, 0.1227], ["C", 0.1667, 0.1667, 0.1227], ["C", 0.3333, 0.5, 0.1227], ["C", 0.5, 0.8333, 0.1227], ["C", 0.5, 0.3333, 0.1227], ["C", 0.6667, 0.6667, 0.1227], ["C", 0.8333, 0.0, 0.1227], ["C", 0.6667, 0.1667, 0.1227], ["C", 0.8333, 0.5, 0.1227], ["C", 0.0, 0.8333, 0.1227], ["C", 0.0, 0.3333, 0.1227], ["Si", 0.1667, 0.6667, 0.1636], ["Si", 0.3333, 0.0, 0.1636], ["Si", 0.1667, 0.1667, 0.1636], ["Si", 0.3333, 0.5, 0.1636], ["Si", 0.5, 0.8333, 0.1636], ["Si", 0.5, 0.3333, 0.1636], ["Si", 0.6667, 0.6667, 0.1636], ["Si", 0.8333, 0.0, 0.1636], ["Si", 0.6667, 0.1667, 0.1636], ["Si", 0.8333, 0.5, 0.1636], ["Si", 0.0, 0.8333, 0.1636], ["Si", 0.0, 0.3333, 0.1636], ["C", 1.0, 0.5, 0.1771], ["C", 0.1667, 0.8333, 0.1771], ["C", 0.0, 0.0, 0.1771], ["C", 0.1667, 0.3333, 0.1771], ["C", 0.3333, 0.6667, 0.1771], ["C", 0.3333, 0.1667, 0.1771], ["C", 0.5, 0.5, 0.1771], ["C", 0.6667, 0.8333, 0.1771], ["C", 0.5, 1.0, 0.1771], ["C", 0.6667, 0.3333, 0.1771], ["C", 0.8333, 0.6667, 0.1771], ["C", 0.8333, 0.1667, 0.1771], ["Si", 1.0, 0.5, 0.2182], ["Si", 0.1667, 0.8333, 0.2182], ["Si", 0.0, 0.0, 0.2182], ["Si", 0.1667, 0.3333, 0.2182], ["Si", 0.3333, 0.6667, 0.2182], ["Si", 0.3333, 0.1667, 0.2182], ["Si", 0.5, 0.5, 0.2182], ["Si", 0.6667, 0.8333, 0.2182], ["Si", 0.5, 1.0, 0.2182], ["Si", 0.6667, 0.3333, 0.2182], ["Si", 0.8333, 0.6667, 0.2182], ["Si", 0.8333, 0.1667, 0.2182], ["C", 0.1667, 0.6667, 0.2318], ["C", 0.3333, 0.0, 0.2318], ["C", 0.1667, 0.1667, 0.2318], ["C", 0.3333, 0.5, 0.2318], ["C", 0.5, 0.8333, 0.2318], ["C", 0.5, 0.3333, 0.2318], ["C", 0.6667, 0.6667, 0.2318], ["C", 0.8333, 0.0, 0.2318], ["C", 0.6667, 0.1667, 0.2318], ["C", 0.8333, 0.5, 0.2318], ["C", 0.0, 0.8333, 0.2318], ["C", 0.0, 0.3333, 0.2318], ["H", 0.1667, 0.6667, 0.255], ["H", 0.3333, 0.0, 0.255], ["H", 0.1667, 0.1667, 0.255], ["H", 0.3333, 0.5, 0.255], ["H", 0.5, 0.8333, 0.255], ["H", 0.5, 0.3333, 0.255], ["H", 0.6667, 0.6667, 0.255], ["H", 0.8333, 0.0, 0.255], ["H", 0.6667, 0.1667, 0.255], ["H", 0.8333, 0.5, 0.255], ["H", 0.0, 0.8333, 0.255], ["H", 0.0, 0.3333, 0.255], ["Sc", 0.1241, 0.2967, 0.6897], ["P", 0.1146, 0.6757, 0.7675], ["P", 0.072, 0.4441, 0.8056], ["O", 0.2413, 0.7143, 0.8612], ["O", 0.33, 0.1388, 0.9652], ["P", 0.3056, 0.1378, 0.6633], ["Sc", 0.2748, 0.2843, 0.831], ["O", 0.9723, 0.7936, 0.92], ["P", 0.9642, 0.8042, 0.6339], ["N", 0.1592, 0.5677, 0.7806], ["O", 0.5747, 0.3083, 0.7458], ["O", 0.0672, 0.0796, 0.8515], ["O", 0.1503, 0.4571, 0.7208], ["O", 0.3561, 0.7103, 0.7179], ["Sc", 0.8646, 0.7324, 0.7789], ["O", 0.8746, 0.6732, 0.9664], ["O", 0.2788, 0.99, 0.6728], ["N", 0.688, 0.8538, 0.6311], ["O", 0.6327, 0.7831, 0.7265], ["O", 0.2101, 0.0458, 0.7439], ["O", 0.4465, 0.9865, 0.9655], ["Sc", 0.4802, 0.5875, 0.709], ["O", 0.0257, 0.0694, 0.7742], ["O", 0.3013, 0.004, 0.86], ["O", 0.8268, 0.1703, 0.6282], ["O", 0.7313, 0.3551, 0.8492], ["O", 0.3274, 0.1512, 0.6292], ["O", 0.1308, 0.3375, 0.9638], ["O", 0.495, 0.8395, 0.9159], ["O", 0.9784, 0.3505, 0.6734], ["O", 0.5937, 0.1689, 0.8877], ["P", 0.7397, 0.8183, 0.6613], ["Sc", 0.8797, 0.6665, 0.7058], ["N", 0.1169, 0.8083, 0.6303], ["Sc", 0.5458, 0.9258, 0.7252], ["N", 0.1516, 0.6315, 0.6794], ["Sc", 0.564, 0.3547, 0.8708], ["P", 0.5171, 0.0169, 0.7939], ["O", 0.8179, 0.97, 0.8322], ["P", 0.9088, 0.02, 0.8613], ["O", 0.2862, 0.1379, 0.8047], ["Sc", 0.682, 0.4872, 0.9434], ["N", 0.1598, 0.8575, 0.9641], ["O", 0.9908, 0.9627, 0.6258], ["P", 0.6232, 0.4644, 0.7368], ["N", 0.634, 0.972, 0.8018], ["P", 0.344, 0.5043, 0.6434], ["N", 0.5881, 0.7138, 0.823], ["N", 0.7669, 0.0389, 0.742], ["N", 0.9188, 0.3166, 0.7934], ["P", 0.318, 0.9993, 0.9496], ["O", 0.5206, 0.4989, 0.9634], ["O", 0.4894, 0.981, 0.6291], ["P", 0.4949, 0.7898, 0.946], ["P", 0.6244, 0.5877, 0.8278], ["P", 0.7743, 0.8931, 0.7421], ["N", 0.1012, 0.6726, 0.7329], ["P", 0.6311, 0.8735, 0.8292], ["O", 0.0082, 0.5081, 0.6311], ["Sc", 0.2208, 0.0888, 0.8892], ["O", 0.6735, 0.3295, 0.9656], ["O", 0.5144, 0.9508, 0.6848], ["N", 0.721, 0.4629, 0.9035], ["O", 0.8772, 0.5189, 0.6757], ["N", 0.7463, 0.5823, 0.8086], ["P", 0.9983, 0.8283, 0.9516], ["Sc", 0.8016, 0.3193, 0.8873], ["Sc", 0.2031, 0.9321, 0.8232], ["O", 0.9891, 0.467, 0.9655], ["O", 0.4718, 0.9991, 0.7606], ["Sc", 0.6771, 0.0331, 0.6539], ["O", 0.3476, 0.2792, 0.872], ["Sc", 0.4388, 0.9595, 0.882], ["O", 0.7582, 0.8406, 0.7742], ["O", 0.0825, 0.1702, 0.7244], ["N", 0.4789, 0.4914, 0.6299], ["Sc", 0.3936, 0.1573, 0.7672], ["O", 0.1788, 0.1579, 0.6703], ["N", 0.9229, 0.8854, 0.7319], ["O", 0.8762, 0.1231, 0.8784], ["O", 0.0876, 0.1148, 0.9151], ["O", 0.6063, 0.6879, 0.6738], ["N", 0.9649, 0.9489, 0.963], ["O", 0.8622, 0.1873, 0.9655], ["O", 0.5043, 0.4953, 0.7475], ["Sc", 0.7762, 0.3935, 0.8096], ["N", 0.0796, 0.7775, 0.7852], ["Sc", 0.8593, 0.663, 0.8823], ["O", 0.5747, 0.1813, 0.798], ["P", 0.0023, 0.4982, 0.665], ["O", 0.0286, 0.7501, 0.8502], ["N", 0.6501, 0.8533, 0.9604], ["Sc", 0.3275, 0.8399, 0.6595], ["O", 0.1701, 0.3881, 0.8173], ["O", 0.3754, 0.9232, 0.8096], ["N", 0.3202, 0.0023, 0.9169], ["O", 0.6664, 0.5878, 0.8608], ["O", 0.7882, 0.9578, 0.6786], ["P", 0.0659, 0.0462, 0.743], ["P", 0.0819, 0.6359, 0.8559], ["O", 0.8613, 0.8882, 0.8817], ["Sc", 0.6056, 0.443, 0.6605], ["N", 0.654, 0.5164, 0.7039], ["P", 0.9904, 0.3331, 0.9521], ["N", 0.3523, 0.6816, 0.9614], ["O", 0.7837, 0.5677, 0.7491], ["O", 0.6682, 0.357, 0.6296], ["N", 0.8671, 0.7679, 0.6633], ["N", 0.3479, 0.6534, 0.6318], ["O", 0.9827, 0.5526, 0.8821], ["N", 0.0179, 0.5188, 0.8293], ["N", 0.3282, 0.4711, 0.6769], ["O", 0.4852, 0.4343, 0.8258], ["P", 0.1892, 0.6102, 0.7131], ["O", 0.4489, 0.256, 0.6758], ["Sc", 0.8539, 0.1007, 0.783], ["Sc", 0.8971, 0.0249, 0.9213], ["O", 0.9636, 0.3183, 0.9206], ["O", 0.571, 0.9057, 0.8558], ["O", 0.1971, 0.3707, 0.6287]]}, "definitions": "The barrier for holes is the channel's valence edge less the insulator's, and that for electrons is the insulator's conduction edge less the channel's. By our own rule, the glass's valence edge passes over one filled level for every 20 anions, which in oxides usually puts it 0.2 to 0.7 eV under the highest, and with nitrogen can put it further. Its conduction edge passes over up to as many empty levels that are spread over fewer than ten atoms.", "notes_on_the_results": {"known_limit": "Against 12 measured cases on GaN and SiC, ten of this method's conduction edges were within about 0.8 eV, as often high as low. MgO's was about 3 eV too low, and that of an oxide of Al and Ti 1.5 eV too high. So a change in the barrier for electrons between insulators was no better than predicting none. "}, "run_times": ["r²SCAN and HSE06 on the channel's crystal (8 atoms): 8 s on 16 vCPUs (Intel Xeon).", "melt, quench and vibrations of the glass with PET-MAD, 6 runs (115 atoms): 2,564 to 2,860 s each on 4 vCPUs (AMD EPYC).", "r²SCAN relaxation of the glass in the DFT code, 6 runs (115 atoms): 207 to 854 s each on 16 vCPUs (AMD EPYC, Intel Xeon).", "levels of the glass in the DFT code, once with HSE06 and twice with dielectric-dependent PBE0, 6 runs (115 atoms): 261 to 494 s each on 16 vCPUs (AMD EPYC).", "melt and quench of the insulator on the channel with PET-MAD, 10 runs (288 atoms): 838 to 5,578 s each on 16 vCPUs (AMD EPYC, Intel Xeon).", "r²SCAN relaxation of the stack in the DFT code, 10 runs (384 atoms): 232 to 477 s each on 16 vCPUs (AMD EPYC, Intel Xeon)."]}